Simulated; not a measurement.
{"formula": "GdCu2Zn3", "space_group": "P6/mmm", "property": "magnetic ground state among collinear orders", "method": {"name": "r²SCAN", "program": "dft", "known_error": "On compounds whose moments are Gd's in our tests, it told rightly whether a magnet has a net moment or is an antiferromagnet in 74 of 88, and gave a net moment to 14 of the 68 antiferromagnets. Its competing phases and elements may have used any of our builds. Put on one zero, their energies agreed within 0.13 meV per atom in nine of ten, but about one magnetic run in fifty ended in another state."}, "notes": ["The moments are spins alone, and a site's is that within a sphere whose radius is about 0.4 of its atom's shortest bond.", "r²SCAN can choose the wrong magnetic order in a metal."], "caution": "Some of these results are doubtful; see the notes after them.", "structure": {"cell": {"a": 5.141, "c": 4.146}, "sites": [["Gd", "1a", 0, 0, 0], ["Cu", "2c", "1/3", "2/3", 0], ["Zn", "3g", 0.5, 0, 0.5]], "relaxed_in": "r²SCAN", "starting_structure": "a calculated one from the Open Quantum Materials Database"}, "values": {"magnetic_order": "antiferromagnetic", "kind_of_order_is_decided_in_this_method": true, "net_moment_μB_per_formula_unit": 0.0, "site_moments_μB": {"Gd": [7.13, -7.13]}, "list_of_orders": [{"order": "the ground state's order (spins opposed in none of the Gd–Gd pairs at 4.16 Å and 2/3 at 5.13 Å)", "energy_meV_per_magnetic_atom": -15.7}, {"order": "spins opposed in all of the Gd–Gd pairs at 4.16 Å and 2/3 at 5.13 Å", "energy_meV_per_magnetic_atom": -10.4}, {"order": "spins opposed in all of the Gd–Gd pairs at 4.16 Å and none at 5.13 Å", "energy_meV_per_magnetic_atom": -2.0}, {"order": "parallel spins", "energy_meV_per_magnetic_atom": 0}]}, "ground_state": {"method": "r²SCAN", "program": "dft", "energy_above_hull_meV_per_atom": 0}, "notes_on_the_results": {"notes": ["By their coarse meshes of k-points, the list's energies can be several meV off.", "Spins are parallel out to 4.15 Å, and opposed in 2/3 of the Gd–Gd pairs at 5.14 Å and in 2/3 at 6.60 Å. The spins form alternating (100) layers, 4.5 Å apart.", "This is the lowest state found from four collinear starts. The list's distances and energies, per Gd, are from rougher runs with fewer k-points, on the structure relaxed from parallel spins. With the two compared states relaxed and with the full k-points, this state lies 10.5 meV per Gd below parallel spins.", "By our own fit to the orders' energies, the couplings compete. So a non-collinear order, which this search leaves out, is likely to be lower."]}}